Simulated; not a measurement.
{"formula": "YBiTe", "space_group": "I4/mmm", "property": "plasma frequency and Fermi velocity", "method": {"name": "r²SCAN+rVV10", "program": "The DFT code and BoltzTraP2 26.3.1", "known_error": "In our tests on 28 metals, its plasma frequencies missed the measured ones by 13% in the median and were mostly too high, most of all in the magnets Fe and FeSn, at 1.7 and 2.6 times the measured."}, "caution": "Some of these results are doubtful; see the notes after them.", "structure": {"cell": {"a": 4.354, "c": 18.766}, "sites": [["Y", "4e", 0, 0, 0.1435], ["Bi", "4c", 0, 0.5, 0], ["Te", "4e", 0, 0, 0.312]], "relaxed_in": "r²SCAN+rVV10", "starting_structure": "a calculated one from the Alexandria database"}, "values": {"plasma_frequency_eV": null, "rms_fermi_velocity_1e5_m_per_s": null, "resistivity_times_mean_free_path_1e-16_ohm_m2": null}, "ground_state": {"method": "r²SCAN+rVV10", "program": "dft", "energy_above_hull_meV_per_atom": 11, "magnetic_order": "none"}, "notes_on_the_results": {"notes": ["The sums over the Fermi surface are at 300 K, without spin–orbit coupling. The plasma frequency is Drude's, unscreened. All electrons are taken to have one mean free path λ, which isn't calculated. Correlations that make electrons heavier are left out. The figures below failed a check, so they are only a guide, and aren't given as values.", "The plasma frequency is 5.28 eV in the ab plane and 0.70 along c, with a root mean square of 4.33. The root-mean-square velocity is 12.3 × 10⁵ m/s. On their own k-mesh, these sums have 0.14 states per eV and atom at the Fermi level.", "The resistivity times λ is 25.3 × 10⁻¹⁶ Ω m² in the ab plane and 564 along c, with a harmonic mean of 37.1.", "These figures aren't settled: between the two densest k-meshes that were used, the lowest, the middle and the highest plasma frequency differ by 0.03, 0.61 and 0.61 eV, and their root mean square by 11%.", "These figures fail our check of the slopes at some points, where the interpolated ones are about 16% too shallow.", "The remaining notes are on the crystal's structure and ground state.", "The crystal lies 11 meV per atom above another structure of this formula, one from Alexandria in space group P4/nmm."]}, "run_times": {"this_property": ["r²SCAN+rVV10 single point with band energies, 2 runs (6 atoms, 243 k-points): 11 s (bands at 60 k-points) and 11 s (bands at 108 k-points) on 4 vCPUs (AMD EPYC).", "r²SCAN+rVV10 single point with band energies, 17 runs (6 atoms, 243 k-points): from 7 s (bands at 264 k-points) to 37 s (bands at 2,530 k-points) on 16 vCPUs, summing to 6.3 min.", "BoltzTraP2, band interpolation and Boltzmann transport, 5 runs (6 atoms): from 4 s (4 bands, 60 irreducible k-points) to 31 s (4 bands, 1,826 irreducible k-points) on 4 vCPUs, summing to 57 s.", "BoltzTraP2, band interpolation and Boltzmann transport, 2 runs (6 atoms, 4 bands): 1.9 min (5,061 irreducible k-points) and 19 min (14,850 irreducible k-points) on 32 vCPUs (Intel Xeon).", "Together these used 13 vCPU-hours."]}}